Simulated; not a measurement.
{"formula": "C16H10ClCuN5O", "space_group": "P-1", "property": "refractive index and optical absorption", "method": {"name": "r²SCAN+rVV10 by independent particles, moved to HSE06's gap, without excitons, local fields, phonons or spin–orbit coupling", "program": "dft", "known_error": "We have no test on magnets, and in our tests on 54 other crystals with direct gaps over 1.2 eV, it missed the refractive index measured below the gap by 3% on average."}, "notes": ["In a magnet one shift for all transitions is crude, and those within an ion's own shell, which colour many such crystals, are missing. Local fields, which are strong in a molecule or a molecular ion, would lower the index most along its bonds, and can halve the birefringence, though they hardly changed a carbonate's.", "The onsets share the error of HSE06's gap. In our tests on nine magnetic oxides of copper, HSE06's gap was always wider than the measured one, by 1.4 eV on average.", "The remaining notes are on the crystal's structure and ground state.", "r²SCAN makes azides too stable beside N₂. So an azide can seem stable though the real one would release energy by giving off N₂.", "Without a U, the gap in r²SCAN+rVV10 of a compound with moments on an open d shell can be several times too narrow.", "r²SCAN+rVV10 can choose the wrong magnetic order, or give one to a crystal that really has none."], "structure": {"cell": {"a": 7.682, "b": 9.269, "c": 11.693, "alpha": 97.72, "beta": 109.5, "gamma": 111.88}, "sites": [["Cu", "2i", 0.1916, 0.032, 0.2138], ["C", "2i", 0.1964, 0.202, 0.4506], ["C", "2i", 0.1948, 0.7505, 0.907], ["C", "2i", 0.2019, 0.3336, 0.5293], ["C", "2i", 0.2097, 0.8872, 0.9877], ["C", "2i", 0.2374, 0.4754, 0.4966], ["C", "2i", 0.2386, 0.7598, 0.8027], ["C", "2i", 0.2674, 0.3507, 0.3137], ["C", "2i", 0.27, 0.4876, 0.3858], ["C", "2i", 0.2737, 0.0375, 0.9568], ["C", "2i", 0.2948, 0.3515, 0.1998], ["C", "2i", 0.2977, 0.6248, 0.3412], ["C", "2i", 0.3046, 0.1861, 0.032], ["C", "2i", 0.2981, 0.9074, 0.7731], ["C", "2i", 0.3156, 0.0435, 0.8481], ["C", "2i", 0.3195, 0.4877, 0.1581], ["C", "2i", 0.3191, 0.6226, 0.2288], ["O", "2i", 0.1653, 0.8687, 0.0839], ["N", "2i", 0.0542, 0.2631, 0.7725], ["N", "2i", 0.0771, 0.8694, 0.2932], ["N", "2i", 0.1845, 0.3931, 0.8311], ["N", "2i", 0.228, 0.2106, 0.3469], ["N", "2i", 0.2764, 0.2039, 0.1358], ["H", "2i", 0.1475, 0.636, 0.929], ["H", "2i", 0.1632, 0.0862, 0.4706], ["H", "2i", 0.1779, 0.3212, 0.6141], ["H", "2i", 0.2275, 0.6523, 0.7449], ["H", "2i", 0.2399, 0.579, 0.5539], ["H", "2i", 0.2954, 0.7294, 0.3935], ["H", "2i", 0.3303, 0.4891, 0.0682], ["H", "2i", 0.3283, 0.7251, 0.1918], ["H", "2i", 0.3553, 0.2915, -0.002], ["H", "2i", 0.3623, 0.1577, 0.8255], ["Cl", "2i", 0.3536, 0.9181, 0.6405]], "relaxed_in": "r²SCAN+rVV10", "starting_structure": "a measured one from the Crystallography Open Database"}, "values": {"refractive_index_at_long_wavelengths": 2.02, "electronic_permittivity": 4.1, "refractive_index_at_589_nm": 2.2, "refractive_index_at_589_nm_by_polarisation": {"at 32° from a": 1.66, "at 34° from c": 2.25, "at 41° from b": 2.59}, "birefringence_at_long_wavelengths": 0.669, "birefringence_at_589_nm": 0.927, "abbe_number": null, "onset_of_direct_absorption_at_1_per_μm_eV": 2.56, "onset_above_band_gap_eV": 0.25, "onset_of_direct_absorption_at_10_per_μm_eV": 2.68, "direct_absorption_at_589_nm_per_μm": 0, "efficiency_of_an_ideal_solar_cell_0.5_μm_thick_by_direct_absorption_percent": 11.4}, "ground_state": {"method": "r²SCAN+rVV10", "program": "dft", "energy_above_hull_meV_per_atom": 311, "magnetic_order": "antiferromagnetic"}, "notes_on_the_results": {"notes": ["Every transition is moved up by 0.92 eV, which makes the least direct gap 2.37 eV, as in HSE06. The band gap in HSE06 is 2.30 eV, and without phonons nothing is absorbed between the two.", "The transition across r²SCAN+rVV10's least direct gap, at Γ, is forbidden or nearly so: its Kane energy 2|p|²/m is under 0.01 eV. The first transition at that point whose mean Kane energy is 1 eV or more lies 2.80 eV higher.", "Some polarisation reaches 1 per μm at 2.47 eV, and each has done so by 2.87 eV. But they don't all reach it at once until 3.11 eV.", "Up to 9 eV, the mean ε₂, smoothed by 0.1 eV, has 5 peaks, of which the lowest in energy and the most prominent are 2.0 at 2.8 eV, 4.1 at 3.6 eV, 5.6 at 5.4 eV and 3.3 at 6.9 eV.", "The mean index rises by 0.3366 from 656 to 486 nm, for an Abbe number of 3.6, which doesn't count, since the crystal absorbs at or near those wavelengths.", "Sunlight (AM1.5G) offers 8.9 mA/cm² above the band gap of 2.30 eV, of which a film 500 nm thick on a mirror, with no reflection at its front, absorbs 6.2 by direct transitions. With only the radiative loss of a perfect absorber with that gap, a film's efficiency would be 11.4%.", "The remaining notes are on the crystal's structure and ground state.", "Its volume ends 6% smaller than in the measured structure from which it began. The calculation leaves out thermal and zero-point expansion."]}, "run_times": {"this_property": ["HSE06 single point with band energies (68 atoms, 12 k-points, bands at 6 k-points, spin-polarised): 2.1 min on 32 vCPUs (Intel Xeon).", "r²SCAN+rVV10 single point with independent-particle optics (68 atoms, 60 k-points, 298 bands, k·p interpolation between the k-points, spin-polarised): 6.4 min on 16 vCPUs (Intel Xeon).", "r²SCAN+rVV10 single point with independent-particle optics (68 atoms, 60 k-points, 1 k-point for the optics, 82 empty bands, spin-polarised): 8.8 min on 16 vCPUs (Intel Xeon).", "Together these used 5.2 vCPU-hours."]}}